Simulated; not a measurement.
{"formula": "NiPtF2", "space_group": "R-3m", "property": "relaxed structure and formation energy", "method": {"name": "r²SCAN+U+rVV10 (U = 2.4 eV on Ni)", "program": "dft", "known_error": "On oxides and halides with a U in our tests, it missed measured formation enthalpies by 0.03 eV per atom and volumes by 2% on average; but in 131 F-rich crystals, r²SCAN+rVV10, mostly without a U, made every volume smaller than the measured one, by 6% on average. Its competing phases and elements may have used any of our builds. Put on one zero, their energies agreed within 0.13 meV per atom in nine of ten, but about one magnetic run in fifty ended in another state."}, "notes": ["A learned potential took the relaxation's first steps, and DFT finished it. No distortion of lower symmetry was looked for, except any that an order of spins or orbitals brings, so the crystal may be unstable against one.", "The values with spin–orbit coupling rest on a further run, with no atom moved and the spins started along c. All the others leave it out.", "The hull is built from a list of measured and predicted phases of these elements, in the same method. Most of those were relaxed by a learned potential and then loosely by DFT, which in a few left the potential's cell as it was.", "The energies of the metals with a U, and of O₂, F₂ and Cl₂, each have a shift that is fitted to measured formation enthalpies.", "In our tests on fluorides of Cr and Co, the method favoured the metal's higher valence by about 0.2 eV per metal atom, which bears on the energy above the hull.", "The states at the Fermi level are averaged over about 0.1 eV.", "The formation energy is relative to Ni's fitted energy, fcc Pt and F₂'s fitted energy.", "Our list of phases has no other structure of this formula, so none was compared.", "The magnetic orders were compared without spin–orbit coupling, which is strong on Pt, and can change which is lowest.", "r²SCAN+U+rVV10 can choose the wrong magnetic order, or give one to a crystal that really has none."], "caution": "Some of these results are doubtful; see the notes after them.", "values": {"formation_energy_eV_per_atom": -1.182, "energy_above_hull_meV_per_atom": 539, "band_gap_eV": 0.0, "states_at_fermi_level_per_eV_per_atom": 0.33, "unenhanced_sommerfeld_coefficient_mJ_per_K2_per_mol_of_atoms": 0.79, "density_g_per_cm3": 8.47, "volume_Å3_per_atom": 14.3, "magnetic_order": "ferromagnetic", "kind_of_order_is_decided_in_this_method": false, "net_moment_μB_per_formula_unit": 2.51, "formation_energy_with_spin_orbit_eV_per_atom": -1.187, "band_gap_with_spin_orbit_eV": 0.0, "states_at_fermi_level_with_spin_orbit_per_eV_per_atom": 0.29, "dimensions_of_bonding": 2, "is_polar": false, "nearest_neighbours_Å": {"Ni–F": 1.96, "Pt–Pt": 2.76}, "neighbours": {"Ni": "6 F at 1.96 Å [NiF₆ octahedron]", "Pt": "6 Pt at 2.76 Å", "F": "3 Ni at 1.96 Å"}, "shortest_distances_of_other_pairs_Å": {"Ni–Ni": 2.76}, "lowest_mixture_of_other_formulas": [{"formula": "NiF2", "space_group": "P4_2/mnm", "share_of_atoms": 0.75, "formation_energy_eV_per_atom": -2.294, "structure_is_from": "the Materials Project"}, {"formula": "Pt", "share_of_atoms": 0.25}], "energy_above_that_mixture_meV_per_atom": 539}, "structure": {"cell": {"a": 2.761, "c": 25.992}, "sites": [["Ni", "3a", 0, 0, 0], ["Pt", "3b", 0, 0, 0.5], ["F", "6c", 0, 0, 0.3773]], "relaxed_in": "r²SCAN+U+rVV10 (U = 2.4 eV on Ni)", "before_relaxation": {"source": "a calculated one from the Alexandria database", "space_group": "R-3m", "cell": {"a": 2.804, "c": 27.664}, "sites": [["Ni", "3a", 0, 0, 0], ["Pt", "3b", 0, 0, 0.5], ["F", "6c", 0, 0, 0.3745]]}}, "notes_on_the_results": {"notes": ["In a separate calculation of its elastic constants at 0 K, a strain lowered the structure's energy, so it came out mechanically unstable. These values are for it undistorted.", "Through its 6 F, Ni shares edges with 6 Ni. That count leaves out Pt.", "The strongest bonds, judged by their lengths, form layers, and the shortest contact between those is Pt–F at 3.19 Å.", "The magnetic order is undecided, since the lowest states are too close to rank with confidence.", "Occupations of the d shells' natural orbitals, out of 1 for each spin, with U = 2.4 eV on Ni: Ni, majority 1.00 × 5 and minority 1.00 × 3, 0.13 × 2.", "The electrons with a U may settle in several states, and this is the lowest that a search found in this cell.", "The crystal comes out as a metal with its U, which suits insulators: a U favours moments, and an order of charges or orbitals that would open a gap can be missed."]}, "run_times": {"relaxation_and_ground_state": ["The learned potential PET-OMat, first guess at the structure, which DFT may not use (4 atoms): 18 s on 4 vCPUs (AMD EPYC).", "r²SCAN+U+rVV10 single point, 13 runs: from 6 s (4 atoms, 128 k-points, spin-polarised) to 31 s (8 atoms, 196 k-points, spin-polarised, light settings) on 4 vCPUs, summing to 3.1 min.", "r²SCAN+U+rVV10 single point, 4 runs (16 atoms, spin-polarised, light settings): from 10 s (98 k-points) to 44 s (400 k-points) on 16 vCPUs (AMD EPYC), summing to 77 s.", "r²SCAN+U+rVV10 search for the lowest filling of the orbitals, 2 runs (4 atoms, 49 k-points, spin-polarised, light settings): 9 to 11 s each on 4 vCPUs.", "r²SCAN+U+rVV10 relaxation, 7 runs (spin-polarised): from 11 s (4 atoms, 675 k-points, 7 steps) to 2.6 min (16 atoms, 1,350 k-points, 5 steps) on 16 vCPUs (AMD EPYC), summing to 5.4 min.", "r²SCAN+U+rVV10 single point with band energies (4 atoms, 5,400 k-points, bands at 338 k-points, spin-polarised): 16 s on 16 vCPUs (AMD EPYC).", "r²SCAN+U+rVV10 single point with density of states (4 atoms, 2,646 k-points, spin-polarised): 14 s on 16 vCPUs (AMD EPYC).", "r²SCAN+U+rVV10+SOC single point with density of states (4 atoms, 2,646 k-points): 23 s on 16 vCPUs (AMD EPYC).", "Together these used 2.3 vCPU-hours."]}}